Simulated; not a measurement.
{"formula": "Ca2VO3(AsO4)", "space_group": "Cm", "property": "Seebeck coefficient against doping and temperature", "of": {"carriers": "electrons"}, "method": {"name": "Boltzmann equation at a constant relaxation time, on r²SCAN's bands with spin–orbit coupling", "program": "The DFT code and BoltzTraP2 26.3.1", "known_error": "In our only tests with gaps over 1 eV in r²SCAN, on three oxides and TiCoSb, whose gaps reach 2.2 eV, it fell short of all 14 measured coefficients, typically by a third."}, "notes": ["BoltzTraP2 interpolated the bands from 84 k-points that symmetry leaves distinct, and misses further points near the edges by about 2 meV.", "Each mass is that of one parabolic band with as many electrons and the same conductivity or Seebeck coefficient.", "The values without an axis are for grains of all orientations side by side. In so low a symmetry the axes are the conductivity's principal ones, which are found anew at each doping and temperature.", "While one sign of carrier conducts, the coefficient depends on how the relaxation time changes with energy, and not on its length. The second set of values has scattering in proportion to the density of states, which in doped crystals missed measurements by more, nearly always falling short, and sometimes had the wrong sign.", "Doping only moves the Fermi level in the static crystal's bands, which is crude at 10²¹ per cm³. Phonon drag and polarons are left out, and whether the crystal can be so doped or so heated isn't calculated.", "The remaining notes are on the crystal's structure and ground state.", "In our tests on thirteen oxides of pentavalent V, the gap in r²SCAN was from 13% narrower than the measured one to 30% wider, and more often wider."], "caution": "Some of these results are doubtful; see the notes after them.", "structure": {"cell": {"a": 7.16, "b": 9.282, "c": 4.926, "beta": 101.98}, "sites": [["Ca", "4b", 0, 0.1941, 0], ["V", "2a", 0.281, 0, 0.5876], ["As", "2a", 0.731, 0, 0.408], ["O", "2a", 0.1169, 0, 0.2874], ["O", "2a", 0.5083, 0, 0.4936], ["O", "2a", 0.8846, 0, 0.713], ["O", "4b", 0.2392, 0.3496, 0.2229], ["O", "4b", 0.2633, 0.1491, 0.777]], "relaxed_in": "r²SCAN", "starting_structure": "a calculated one from the Open Quantum Materials Database"}, "values": {"net_doping_per_cm3": [1e+18, 1e+19, 1e+20, 1e+21], "seebeck_coefficient_microvolt_per_K": {"300 K": [-804, -606, -408, -215], "600 K": [-852, -654, -455, -256], "900 K": [-866, -667, -469, -268]}, "seebeck_coefficient_with_scattering_by_density_of_states_microvolt_per_K": {"300 K": [-743, -545, -348, -164], "600 K": [-837, -639, -441, -246], "900 K": [-868, -670, -471, -273]}, "seebeck_coefficient_by_axis_microvolt_per_K": {"best conducting": {"300 K": [-806, -608, -410, -218], "600 K": [-860, -662, -463, -264], "900 K": [-874, -676, -477, -277]}, "second": {"300 K": [-800, -601, -403, -208], "600 K": [-837, -639, -440, -239], "900 K": [-848, -650, -451, -250]}, "third": {"300 K": [-804, -606, -408, -215], "600 K": [-849, -651, -452, -252], "900 K": [-859, -661, -463, -261]}}, "conductivity_over_relaxation_time_1e18_per_ohm_m_s": {"300 K": [0.0027, 0.027, 0.27, 2.5], "600 K": [0.0018, 0.018, 0.18, 1.7], "900 K": [0.0013, 0.013, 0.13, 1.3]}, "conductivity_over_relaxation_time_by_axis_1e18_per_ohm_m_s": {"best conducting": {"300 K": [0.0044, 0.044, 0.44, 4.1], "600 K": [0.003, 0.03, 0.3, 2.9], "900 K": [0.0023, 0.023, 0.23, 2.3]}, "second": {"300 K": [0.0022, 0.022, 0.22, 2.1], "600 K": [0.0014, 0.014, 0.14, 1.3], "900 K": [0.00094, 0.0094, 0.094, 0.89]}, "third": {"300 K": [0.0015, 0.015, 0.15, 1.4], "600 K": [0.00099, 0.0099, 0.098, 0.94], "900 K": [0.00072, 0.0072, 0.072, 0.69]}}, "fermi_level_above_the_conduction_band_bottom_eV": {"300 K": [-0.18, -0.12, -0.06, 0.0], "600 K": [-0.42, -0.3, -0.19, -0.06], "900 K": [-0.67, -0.5, -0.32, -0.13]}, "conductivity_mass_in_electron_masses": {"300 K": [10, 10, 10, 11], "600 K": [16, 16, 16, 16], "900 K": [21, 21, 21, 22]}, "seebeck_mass_in_electron_masses": {"300 K": [11, 11, 11, 11], "600 K": [8.0, 8.0, 8.0, 7.7], "900 K": [5.9, 6.0, 5.9, 5.7]}, "highest_power_factor_over_relaxation_time_1e10_W_per_m_K2_s": {"300 K": 12, "600 K": 11, "900 K": 9.2}, "doping_at_that_power_factor_per_cm3": {"300 K": 1e+21, "600 K": 1e+21, "900 K": 1e+21}, "seebeck_coefficient_at_that_power_factor_microvolt_per_K": {"300 K": -215, "600 K": -256, "900 K": -268}, "gap_of_these_bands_eV": 3.97}, "ground_state": {"method": "r²SCAN", "program": "dft", "energy_above_hull_meV_per_atom": 0, "magnetic_order": "none"}, "notes_on_the_results": {"notes": ["The electrons are so heavy that they may hop rather than move in bands, which the calculation assumes.", "The bands have a gap of 3.97 eV, against a gap of 3.97 eV without spin–orbit coupling.", "Within 0.3 eV of their bottom, the conduction bands have minima at Γ (one valley), at the zone-boundary point k = (0, 1, 0.5) (one valley, 0.03 eV higher) and at a point near k = (0.28, 0, 0) (2 valleys, 0.05 eV higher). Here k is in the reciprocal axes of the conventional cell. Valleys with a barrier of under 15 meV between them count as one.", "The highest power factor is sought among the dopings of 10¹⁷ to 10²¹ per cm³ that give the coefficient the carriers' own sign, and leave the Fermi level within 0.5 eV of the gap. At 300, 600 and 900 K it is still rising at one of those limits."]}, "run_times": {"this_property": ["r²SCAN+SOC single point with band energies, 2 runs (11 atoms, 60 k-points): 13 s (bands at 40 k-points) and 25 s (bands at 84 k-points) on 16 vCPUs (AMD EPYC).", "BoltzTraP2, band interpolation and Boltzmann transport (11 atoms, 20 bands, 84 irreducible k-points): 9 s on 4 vCPUs (AMD EPYC).", "BoltzTraP2, band interpolation and search for valleys (11 atoms, 20 bands, 84 irreducible k-points): 3 s on 4 vCPUs (AMD EPYC).", "Together these used 11 vCPU-minutes."]}}